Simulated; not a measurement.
{"formula": "HfCoP", "space_group": "Pnma", "property": "Seebeck coefficient against doping and temperature", "of": {"carriers": "holes"}, "method": {"name": "Boltzmann equation at a constant relaxation time, on HSE06's bands with spin–orbit coupling, as our own script fitted them to its levels and r²SCAN's", "program": "The DFT code and BoltzTraP2 26.3.1", "known_error": "In our tests on five undoped semimetals at 300 K, it had the wrong sign in two, and missed the measured coefficients by 8 to 79 μV/K, while it gave another, Fe₂VAl, a false gap of about 1 eV. In later tests with the DFT code on ScAs and WSi₂, whose bands overlap by over 1 eV, it had the right signs, and missed their small coefficients by up to 7 μV/K. Our only test on a doped crystal whose bands overlap by over 0.1 eV in r²SCAN was Cu₃SbSe₄, which is really a semiconductor, and there it missed measured coefficients by up to 370 μV/K."}, "notes": ["BoltzTraP2 interpolated the bands from 664 k-points that symmetry leaves distinct, and misses further points near the edges by about 3 meV.", "Each mass is that of one parabolic band with as many holes and the same conductivity or Seebeck coefficient. Those are of the holes alone, and count the undoped crystal's own among them.", "The values without an axis are for grains of all orientations side by side.", "While one sign of carrier conducts, the coefficient depends on how the relaxation time changes with energy, and not on its length. The second set of values has scattering in proportion to the density of states, which in doped crystals missed measurements by more, nearly always falling short, and sometimes had the wrong sign. Among undoped semimetals it had the measured sign in CoSi, NbP, NbAs, TaAs and ScAs, but on r²SCAN's bands not in Fe₂VAl.", "Doping only moves the Fermi level in the static crystal's bands, which is crude at 10²¹ per cm³. Phonon drag and polarons are left out, and whether the crystal can be so doped or so heated isn't calculated."], "caution": "Some of these results are doubtful; see the notes after them.", "structure": {"cell": {"a": 6.241, "b": 3.652, "c": 7.049}, "sites": [["Hf", "4c", 0.0199, 0.25, 0.1832], ["Co", "4c", 0.1382, 0.25, 0.5619], ["P", "4c", 0.273, 0.25, 0.8855]], "relaxed_in": "r²SCAN", "starting_structure": "a calculated one from the Materials Project"}, "values": {"net_doping_per_cm3": [1e+18, 1e+19, 1e+20, 1e+21], "seebeck_coefficient_microvolt_per_K": {"300 K": [-27, -26, -9, 64], "600 K": [-35, -34, -22, 64], "900 K": [-39, -39, -31, 42]}, "seebeck_coefficient_with_scattering_by_density_of_states_microvolt_per_K": {"300 K": [-25, -25, -34, -86], "600 K": [-46, -47, -52, -80], "900 K": [-50, -51, -54, -74]}, "seebeck_coefficient_by_axis_microvolt_per_K": {"a": {"300 K": [22, 22, 22, 47], "600 K": [34, 35, 41, 61], "900 K": [22, 23, 31, 67]}, "b": {"300 K": [-27, -26, -10, 69], "600 K": [-34, -33, -21, 71], "900 K": [-38, -37, -29, 47]}, "c": {"300 K": [-81, -81, -58, 78], "600 K": [-82, -82, -75, 53], "900 K": [-76, -76, -72, 6]}}, "conductivity_over_relaxation_time_1e18_per_ohm_m_s": {"300 K": [18, 17, 16, 25], "600 K": [23, 23, 22, 25], "900 K": [30, 30, 29, 29]}, "conductivity_over_relaxation_time_by_axis_1e18_per_ohm_m_s": {"a": {"300 K": [14, 14, 15, 24], "600 K": [14, 14, 15, 21], "900 K": [16, 16, 16, 20]}, "b": {"300 K": [27, 26, 24, 37], "600 K": [35, 35, 33, 39], "900 K": [46, 46, 44, 45]}, "c": {"300 K": [13, 12, 9.1, 14], "600 K": [20, 20, 18, 16], "900 K": [28, 28, 27, 21]}}, "undoped_seebeck_coefficient_microvolt_per_K": {"300 K": -27, "600 K": -35, "900 K": -39}, "undoped_seebeck_coefficient_with_scattering_by_density_of_states_microvolt_per_K": {"300 K": -25, "600 K": -46, "900 K": -50}, "undoped_seebeck_coefficient_by_axis_microvolt_per_K": {"a": {"300 K": 22, "600 K": 34, "900 K": 22}, "b": {"300 K": -27, "600 K": -34, "900 K": -38}, "c": {"300 K": -81, "600 K": -83, "900 K": -76}}, "undoped_conductivity_over_relaxation_time_1e18_per_ohm_m_s": {"300 K": 18, "600 K": 23, "900 K": 30}, "undoped_conductivity_over_relaxation_time_by_axis_1e18_per_ohm_m_s": {"a": {"300 K": 14, "600 K": 14, "900 K": 16}, "b": {"300 K": 27, "600 K": 35, "900 K": 46}, "c": {"300 K": 13, "600 K": 20, "900 K": 28}}, "undoped_carriers_of_each_sign_per_cm3": {"300 K": 9.2e+19, "600 K": 1.8e+20, "900 K": 3.3e+20}, "fermi_level_below_the_valence_band_top_eV": {"300 K": [0.16, 0.16, 0.19, 0.29], "600 K": [0.13, 0.14, 0.15, 0.25], "900 K": [0.1, 0.11, 0.12, 0.22]}, "conductivity_mass_in_electron_masses": {"300 K": [0.33, 0.34, 0.42, 1.2], "600 K": [0.66, 0.67, 0.74, 1.3], "900 K": [1.1, 1.1, 1.2, 1.6]}, "seebeck_mass_in_electron_masses": {"300 K": [0.49, 0.49, 0.61, 2.4], "600 K": [0.97, 0.98, 1.1, 2.2], "900 K": [1.6, 1.6, 1.6, 2.2]}, "highest_power_factor_over_relaxation_time_1e10_W_per_m_K2_s": {"300 K": 10, "600 K": 10, "900 K": 5.0}, "doping_at_that_power_factor_per_cm3": {"300 K": 1e+21, "600 K": 1e+21, "900 K": 1e+21}, "seebeck_coefficient_at_that_power_factor_microvolt_per_K": {"300 K": 64, "600 K": 64, "900 K": 42}, "overlap_of_these_bands_eV": 0.26}, "ground_state": {"method": "r²SCAN", "program": "dft", "energy_above_hull_meV_per_atom": 0, "magnetic_order": "none"}, "notes_on_the_results": {"notes": ["The bands are r²SCAN's, corrected by a fit to HSE06's own levels at 54 k-points. Near the edges the fit misses a point that is left out of it by about 10 meV, on average.", "The bands have an overlap of 0.26 eV, against an overlap of 0.20 eV in r²SCAN with spin–orbit coupling. A narrow gap or an overlap can change much with the method, and these results with it.", "Within 0.3 eV of their top, the valence bands have maxima at a point near k = (0.4, 0, 0) (2 valleys), at a point near k = (0, 0, 0.38) (2 valleys, 0.20 eV lower), at Γ (one valley, 0.26 eV lower) and at a point near k = (0.28, 0.14, 0.25) (8 valleys, 0.29 eV lower). Here k is in the reciprocal axes of the conventional cell. Valleys with a barrier of under 15 meV between them count as one.", "If the real crystal has a gap, even HSE06 may leave it too narrow or closed, since the structure was relaxed without one, which can move the bonds that set it.", "The undoped crystal's own electrons and holes change the coefficient by 10 μV/K or more up to 10²⁰ per cm³ at 300 K, up to 10²¹ at 600 K and up to 10²¹ at 900 K, and the second set's often at heavier doping and lower temperature too. Those values, of which some even have their sign reversed, hang on the overlap, and on giving electrons and holes the same relaxation time.", "The undoped values hang on the overlap, and the coefficient above all on the assumption that electrons and holes have the same relaxation time.", "The highest power factor is sought among the dopings of 10¹⁷ to 10²¹ per cm³ that give the coefficient the carriers' own sign, and leave the Fermi level within 0.5 eV of the overlap. At 300, 600 and 900 K it is still rising at one of those limits. At 300, 600 and 900 K its coefficient is under 100 μV/K in size, so the carriers' own conduction of heat would leave a poor thermoelectric."]}, "run_times": {"this_property": ["r²SCAN+SOC single point with band energies, 15 runs (12 atoms, 320 k-points): from 27 s (bands at 12 k-points) to 56 s (bands at 65 k-points) on 16 vCPUs, summing to 11 min.", "Gaussian-process model of a hybrid's correction to the bands, 4 runs: 3 to 4 s each on 4 vCPUs, summing to 14 s.", "HSE06+SOC single point with band energies, 7 runs (12 atoms, 45 k-points, bands at 6 k-points, light settings): 5.0 to 6.2 min each on 32 vCPUs (AMD EPYC), summing to 40 min.", "BoltzTraP2, band interpolation and Boltzmann transport (12 atoms, 9 bands, 664 irreducible k-points): 25 s on 4 vCPUs (AMD EPYC).", "BoltzTraP2, band interpolation and search for valleys (12 atoms, 9 bands, 664 irreducible k-points): 22 s on 4 vCPUs (AMD EPYC).", "Together these used 24 vCPU-hours."]}}